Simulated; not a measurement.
{"formula": "MgZnO2", "space_group": "P3m1", "property": "point defect", "of": {"defect": "Mg on Zn's site"}, "method": {"name": "r²SCAN supercell at one k-point, searched from several starting structures in PBEsol, corrected for its size, and set against HSE06's band edges", "program": "VASP 6.6.1, with our DFT code for the band edges and the permittivity, and pydefect 0.10.1 for the correction", "known_error": "This sort of defect wasn't checked systematically, but donors' levels deeper than 0.1 eV were 0.4 eV from measured ones on average, and anion vacancies' 0.6 eV; formation energies were 0.5 eV off for Schottky and Frenkel pairs, nearly all in halides, and a like calculation of neutral oxygen vacancies was 0.8 eV off."}, "notes": ["Charges from +2 to −2 were calculated, in a supercell of 72 atoms whose images lie 9.8 Å apart. There, at one mean-value k-point, away from Γ, VASP relaxed 14 defect structures with PBEsol, and then, with r²SCAN, the best at each charge that the defect held. A relaxation stops, often at its first step in the second functional, once it is predicted to gain under 4 meV more in the first or 8 meV in the second, and that gain is counted. One that runs out of steps may have up to 50 meV left. The size correction (after Kumagai and Oba) uses a static permittivity of 7.0 to 7.5 by axis.", "An electron that might trap itself beside it wasn't sought. Only the nearest neighbours are listed, so longer bonds may be left out.", "The remaining notes are on the crystal's structure and ground state.", "The gap of an oxide of Zn, Cd, In or tetravalent Sn in r²SCAN is often half the real one."], "caution": "Some of these results are doubtful; see the notes after them.", "values": {"stable_charges": null, "transition_levels": null, "formation_energy_with_fermi_level_at_valence_band_top_eV": null, "formation_energy_with_fermi_level_in_mid_gap_eV": null}, "structure": {"cell": {"a": 3.261, "c": 5.128}, "sites": [["Mg", "1a", 0, 0, 0], ["Zn", "1b", "1/3", "2/3", 0.4939], ["O", "1a", 0, 0, 0.6131], ["O", "1b", "1/3", "2/3", 0.1078]], "relaxed_in": "r²SCAN", "starting_structure": "a calculated one from the Materials Project"}, "ground_state": {"method": "r²SCAN", "program": "our DFT code", "energy_above_hull_meV_per_atom": 53, "magnetic_order": "none"}, "notes_on_the_results": {"notes": ["The band edges are HSE06's, by our DFT code, 3.5 eV apart. Aligned by the mean electrostatic potential, HSE06's valence-band top lies 0.92 eV below r²SCAN's, and its conduction-band bottom 0.30 eV above r²SCAN's, whose gap is 2.31 eV with the supercell's settings. Unless it is said below, a deep level stays put while those edges move, so its depth changes by that edge's shift.", "The defect's levels aren't settled, since the search for a trapped hole found only one that has at most a quarter of its orbital on any one atom, and whose depth this method can't give.", "What follows is what came out all the same, and none of it is settled. The states that are counted give no level in the gap.", "At a charge of 0, it has 4 O at 1.97 Å, where Zn had 4 O at 1.98 Å.", "Formation energy, not settled: 0.13 eV with the Fermi level in mid-gap (0.13 eV at the valence-band top and 0.13 eV at the conduction-band bottom), under the conditions of growth that favour the defect most, with chemical potentials, counted from the elements at 0 K, of −4.85 eV for Mg and −2.17 eV for Zn, in equilibrium with solid MgO from the Materials Project. These energies put the crystal 53 meV per atom above its competing phases of other formulas, so it is taken as level with them, which narrows the chemical potentials' range or fixes them.", "These further numbers aren't settled. At a charge of +1 the search for a trapped hole found one that is bound by 0.25 eV, but only 11% of it lies on its leading atom. The distortion that traps the hole costs 0.50 eV, so that its light would peak at 2.78 eV.", "Another form of this crystal is 3 meV per atom lower, so this one may be unstable to a distortion that this supercell can't hold."]}, "run_times": {"this_property": ["Our DFT code, r²SCAN single point (4 atoms, 240 k-points): 5 s on 4 vCPUs (AMD EPYC).", "Our DFT code, HSE06 single point (4 atoms, 240 k-points): 8 s on 16 vCPUs (AMD EPYC).", "Our DFT code, r²SCAN single point with band energies (4 atoms, 450 k-points, bands at 4 k-points): 6 s on 4 vCPUs (AMD EPYC).", "Our DFT code, r²SCAN DFPT Γ-point phonons, permittivity and Born charges with their ground state (4 atoms, 384 k-points, further k-points of its own for the field's response): 30 s on 4 vCPUs (Intel Xeon Platinum 8488C).", "pydefect, finite-size charge corrections, 17 runs: 2 to 3 s each on 4 vCPUs, summing to 37 s.", "Its runs, timed or not, include those on the perfect crystal, and any on an element, but not those behind its hull of competing phases."]}}